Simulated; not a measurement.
{"material": "amorphous SiO₂/largely crystalline HfO₂ with an oxide layer of 50% Ra and 50% Th", "family": "dipole layers between amorphous silica and largely crystalline hafnia", "design": {"dopant": "Ra", "codopant": "Th", "share": 50}, "added_cations_1e14_per_cm2": {"Ra": 3.63, "Th": 3.63}, "method": "Learned potentials made this structure. NEP89 quenched the two films, and PET-MAD relaxed them, and then, with every mass set to 25 u, melted the middle of the stack at 5000 K, held it at 3200 K for 4.5 ps, cooled it to 1400 K in 9 ps and then to 100 K, and relaxed it. r²SCAN at 500 eV (PAW, Γ point, dipole correction) then relaxed it for up to 12 steps, towards 0.12 eV/Å. Atoms tagged 0 stayed where the potentials put them, and those tagged 2 moved as one body. The undoped stacks' and crystalline oxides' values were calculated beforehand in the DFT code, with the same PAW files. A threshold shift is the vacuum step of a blank, which is the same stack with a layer of HfO₂, less this stack's.", "check_against_measurements": "This method missed its check: for six elements, differences between mean shifts were 0.32 V off, where 0.25 was allowed and predicting no change gives 0.44. That supports a large change's direction, and not its size. The other quantities are unchecked. No measured shift was compared for Ra. No measured shift was compared for Th.", "limits": "There is no silicon channel, gate metal or fixed charge, and the layer was put at the interface by hand. The potentials have no explicit long-range electrostatics. PET-MAD's energies favour large dipoles more than r²SCAN's do, so it probably exaggerates differences between layers. The slab's free faces can set its gap. The melt's height is fixed by an assumed volume for each oxide, which the added thickness mostly repeats.", "note": "This is one small glass. Its step scatters from glass to glass by 0.6 to 1.2 V, depending on the layer, so only the mean of many is a prediction. A state's shares are as the DFT code divides it among the atoms, and another division would give other shares.", "zero_of_the_shifts": "The blank only adds HfO₂ to HfO₂, which should shift nothing, yet its vacuum step lies 0.26 ± 0.05 V from that of the stack with no layer, for an unknown cause. So the zero of these shifts is unsure by about that much, and those from the blank were mostly more negative than the measured ones.", "threshold_shift_of_all_cells_V": {"mean": -0.759, "standard_error": 0.076, "cells": 128, "mean_from_the_stack_with_no_layer": -0.494}, "r2SCAN": {"vacuum_step_hafnia_less_silica_eV": -1.076, "slab_gap_eV": 3.807, "highest_filled_state_shares": {"Si": 0.01, "O": 0.85, "Hf": 0.01, "Ra": 0.03, "Th": 0.11}, "lowest_empty_state_shares": {"Si": 0.0, "O": 0.48, "Hf": 0.51, "Ra": 0.01, "Th": 0.0}, "threshold_shift_V": -0.464, "largest_force_left_eV_per_angstrom": 0.164, "dopants": {"Ra": {"effective_coordination_number": 7.03, "oxygen_bond_angstrom": 2.829, "share_of_its_oxygens_on_Si": 0.11, "share_of_its_oxygens_on_Hf": 0.89}, "Th": {"effective_coordination_number": 5.16, "oxygen_bond_angstrom": 2.316, "share_of_its_oxygens_on_Si": 0.57, "share_of_its_oxygens_on_Hf": 0.52}}, "Si_O_Si_bridges": 42, "oxygens_on_one_Si": 12, "O_O_bonds": 0}, "structure_from_the_learned_potentials": {"cell_angstrom": [10.5, 10.5, 30.0], "elements": "Si O Si O O O O Si Si Si O Si Si O O O O O Si O O O Si Si O O Si O O Si Si O Si O O O O O Si O O Si O O O O O Si Si O O O O Si Si O O O O O O Si Si O O O O Si O Si O O O Hf Hf O Hf Hf O Hf Hf O O O O O O O O O Hf Hf Hf O O O O O O O Hf Hf Hf Hf O O O O Hf O O O Hf O O Hf O O O O O Hf O O O O O Hf O O O O Hf O Hf Hf Hf Hf O O O O O Hf Ra O O Th Th Ra O O O O Ra Th O O Th O O O O Ra", "tags": "11111001000011011001110101010110000100111000010100101100000111001011101122211121121121111122211112121112121211111212221211212212111211111211122111111111111111111111", "positions_angstrom": [[6.459, 7.078, 9.559], [0.302, 9.909, 12.18], [2.176, 4.629, 10.535], [5.036, 2.634, 12.887], [7.15, 0.502, 9.636], [4.228, 0.771, 5.963], [3.615, 0.023, 8.318], [10.353, 6.385, 10.106], [8.544, 1.323, 6.079], [1.654, 8.799, 6.583], [7.317, 7.693, 6.06], [6.32, 3.353, 6.115], [6.368, 6.592, 12.419], [7.486, 3.395, 9.747], [10.498, 6.438, 8.504], [5.303, 4.648, 8.837], [6.436, 6.099, 10.856], [3.289, 8.769, 6.414], [4.272, 9.977, 6.933], [6.972, 8.506, 10.158], [9.189, 2.916, 16.602], [6.342, 9.731, 14.109], [1.027, 1.058, 5.794], [5.98, 3.226, 9.148], [3.034, 5.487, 7.98], [5.451, 10.273, 11.661], [7.544, 6.204, 6.703], [9.06, 5.486, 10.48], [8.376, 9.32, 7.943], [2.993, 9.955, 14.894], [8.635, 3.898, 10.812], [3.107, 3.1, 7.089], [0.102, 6.146, 6.924], [7.594, 2.522, 5.53], [7.888, 10.376, 5.663], [9.983, 2.978, 10.933], [9.104, 5.886, 6.396], [1.35, 9.315, 8.125], [4.029, 2.424, 11.642], [9.693, 10.444, 9.884], [0.997, 5.629, 10.999], [2.081, 4.222, 7.624], [1.308, 1.248, 7.4], [0.946, 4.78, 6.617], [2.177, 1.953, 5.016], [2.648, 3.518, 11.624], [8.712, 1.345, 7.723], [6.849, 9.985, 10.874], [7.343, 9.203, 6.663], [6.665, 4.953, 6.122], [7.94, 3.813, 12.269], [1.139, 9.95, 5.536], [3.053, 1.2, 11.973], [4.196, 5.776, 9.034], [8.544, 0.18, 8.847], [5.803, 9.532, 7.055], [6.145, 2.661, 7.594], [0.892, 7.412, 6.275], [7.179, 6.339, 8.282], [5.641, 5.539, 13.397], [1.667, 3.832, 9.177], [0.325, 9.56, 10.603], [2.012, 0.276, 8.511], [4.918, 3.121, 5.278], [3.468, 5.584, 10.454], [10.025, 1.533, 5.434], [1.567, 0.146, 10.097], [5.191, 9.335, 13.028], [4.909, 2.531, 10.23], [3.613, 2.255, 5.789], [4.915, 7.222, 9.003], [3.644, 9.416, 13.519], [2.028, 9.71, 23.135], [9.034, 8.039, 24.265], [0.294, 5.602, 22.657], [0.27, 6.948, 20.598], [9.041, 2.701, 22.073], [7.472, 0.603, 19.824], [9.043, 4.612, 23.162], [3.913, 7.817, 17.227], [5.502, 7.827, 20.557], [7.284, 6.794, 24.393], [5.366, 7.86, 12.428], [7.017, 9.139, 20.321], [5.532, 1.646, 23.839], [2.424, 7.291, 18.53], [7.287, 6.477, 20.777], [4.206, 0.338, 15.569], [4.27, 5.987, 16.446], [9.501, 10.343, 15.303], [3.775, 0.311, 23.672], [7.276, 0.31, 23.684], [5.531, 8.047, 24.259], [2.009, 1.969, 20.058], [3.833, 3.69, 21.546], [3.579, 1.877, 18.028], [7.264, 3.773, 14.876], [3.786, 9.233, 24.975], [7.737, 9.213, 17.164], [9.034, 1.642, 23.855], [0.36, 0.779, 19.685], [6.068, 10.21, 16.504], [7.142, 7.379, 17.458], [3.794, 5.605, 22.655], [3.784, 6.402, 20.749], [2.033, 1.646, 23.837], [7.843, 7.023, 12.937], [2.023, 7.14, 22.458], [5.824, 5.27, 15.308], [3.689, 1.16, 21.841], [1.296, 3.108, 15.62], [5.53, 1.524, 20.178], [2.046, 2.671, 22.011], [5.544, 4.619, 23.152], [7.271, 3.683, 21.558], [0.273, 0.308, 23.682], [5.525, 7.139, 22.453], [3.784, 6.792, 24.396], [2.628, 8.752, 15.919], [0.28, 9.228, 24.984], [10.482, 7.97, 10.524], [3.72, 0.547, 19.628], [7.274, 9.232, 24.984], [5.492, 7.128, 18.655], [2.043, 4.616, 23.154], [0.284, 6.788, 24.402], [7.4, 1.166, 21.859], [7.299, 5.603, 22.655], [0.259, 3.823, 21.467], [9.378, 9.811, 19.885], [5.171, 3.544, 16.265], [5.533, 9.712, 23.123], [10.41, 1.574, 15.763], [4.612, 9.823, 18.094], [7.21, 2.845, 16.781], [8.873, 7.876, 20.484], [5.538, 2.626, 22.048], [2.03, 8.042, 24.264], [0.38, 0.925, 17.684], [9.052, 1.991, 19.98], [0.255, 1.245, 21.865], [9.037, 7.136, 22.457], [9.028, 9.706, 23.138], [2.217, 7.861, 20.418], [9.726, 4.497, 18.735], [6.924, 1.142, 17.959], [8.817, 7.112, 18.617], [8.89, 8.966, 13.692], [7.135, 1.99, 13.358], [9.535, 5.098, 14.186], [7.177, 4.323, 18.104], [6.785, 1.314, 15.428], [10.046, 7.585, 14.774], [5.612, 8.237, 16.205], [4.702, 4.409, 18.94], [0.878, 1.668, 12.216], [9.816, 2.044, 13.757], [1.743, 9.788, 19.735], [3.29, 2.372, 15.971], [7.474, 6.224, 15.917], [7.953, 10.364, 12.006], [1.798, 0.582, 14.761], [3.966, 9.084, 20.626], [0.114, 8.661, 17.092]]}, "structure_after_r2SCAN": {"cell_angstrom": [10.5, 10.5, 30.0], "elements": "Si O Si O O O O Si Si Si O Si Si O O O O O Si O O O Si Si O O Si O O Si Si O Si O O O O O Si O O Si O O O O O Si Si O O O O Si Si O O O O O O Si Si O O O O Si O Si O O O Hf Hf O Hf Hf O Hf Hf O O O O O O O O O Hf Hf Hf O O O O O O O Hf Hf Hf Hf O O O O Hf O O O Hf O O Hf O O O O O Hf O O O O O Hf O O O O Hf O Hf Hf Hf Hf O O O O O Hf Ra O O Th Th Ra O O O O Ra Th O O Th O O O O Ra", "tags": "11111001000011011001110101010110000100111000010100101100000111001011101122211121121121111122211112121112121211111212221211212212111211111211122111111111111111111111", "positions_angstrom": [[6.462, 7.057, 9.557], [0.263, 9.994, 12.207], [2.165, 4.645, 10.53], [4.879, 2.649, 13.06], [7.14, 0.487, 9.63], [4.228, 0.771, 5.963], [3.615, 0.023, 8.318], [10.37, 6.442, 10.108], [8.544, 1.323, 6.079], [1.654, 8.799, 6.583], [7.317, 7.693, 6.06], [6.32, 3.353, 6.115], [6.289, 6.494, 12.363], [7.549, 3.433, 9.654], [10.498, 6.438, 8.504], [5.281, 4.626, 8.817], [6.453, 6.024, 10.806], [3.289, 8.769, 6.414], [4.272, 9.977, 6.933], [7.014, 8.469, 10.138], [9.189, 2.959, 16.461], [6.153, 9.549, 13.982], [1.027, 1.058, 5.794], [6.01, 3.242, 9.156], [3.034, 5.487, 7.98], [5.37, 10.183, 11.529], [7.544, 6.204, 6.703], [9.062, 5.558, 10.466], [8.376, 9.32, 7.943], [2.851, 9.673, 14.679], [8.648, 3.968, 10.767], [3.107, 3.1, 7.089], [0.102, 6.146, 6.924], [7.594, 2.522, 5.53], [7.888, 10.376, 5.663], [9.981, 3.054, 10.966], [9.104, 5.886, 6.396], [1.35, 9.315, 8.125], [4.003, 2.464, 11.702], [9.678, 10.457, 9.892], [1.004, 5.661, 10.989], [2.081, 4.222, 7.624], [1.308, 1.248, 7.4], [0.946, 4.78, 6.617], [2.177, 1.953, 5.016], [2.644, 3.544, 11.625], [8.712, 1.345, 7.723], [6.832, 9.941, 10.846], [7.343, 9.203, 6.663], [6.665, 4.953, 6.122], [7.839, 3.904, 12.163], [1.139, 9.95, 5.536], [3.046, 1.219, 12.019], [4.196, 5.773, 9.033], [8.544, 0.18, 8.847], [5.803, 9.532, 7.055], [6.145, 2.661, 7.594], [0.892, 7.412, 6.275], [7.179, 6.339, 8.282], [5.488, 5.442, 13.287], [1.671, 3.834, 9.173], [0.325, 9.625, 10.652], [2.012, 0.276, 8.511], [4.918, 3.121, 5.278], [3.473, 5.58, 10.45], [10.025, 1.533, 5.434], [1.564, 0.18, 10.09], [5.049, 9.204, 12.838], [5.01, 2.574, 10.354], [3.613, 2.255, 5.789], [4.92, 7.215, 9.0], [3.483, 9.218, 13.265], [2.081, 9.688, 22.923], [9.087, 8.016, 24.053], [0.348, 5.58, 22.445], [0.3, 6.914, 20.414], [9.095, 2.673, 21.872], [7.522, 0.552, 19.611], [9.096, 4.59, 22.95], [3.855, 7.564, 16.976], [5.528, 7.71, 20.29], [7.338, 6.771, 24.181], [5.27, 7.743, 12.233], [7.04, 9.072, 20.014], [5.585, 1.624, 23.627], [2.414, 7.214, 18.364], [7.363, 6.438, 20.569], [4.094, -0.008, 15.365], [4.062, 5.779, 16.201], [9.539, 10.465, 15.212], [3.828, 0.288, 23.46], [7.329, 0.288, 23.472], [5.584, 8.024, 24.046], [2.111, 1.965, 19.834], [3.886, 3.672, 21.348], [3.595, 1.676, 17.582], [7.224, 3.679, 14.752], [3.84, 9.21, 24.763], [7.776, 8.991, 16.344], [9.088, 1.62, 23.643], [0.432, 0.805, 19.501], [5.987, 10.044, 16.205], [7.155, 7.35, 17.228], [3.848, 5.583, 22.443], [3.829, 6.36, 20.545], [2.087, 1.624, 23.625], [7.693, 6.936, 13.026], [2.076, 7.117, 22.246], [5.764, 5.164, 15.184], [3.772, 1.146, 21.648], [1.45, 2.855, 14.802], [5.561, 1.471, 19.886], [2.122, 2.638, 21.799], [5.598, 4.597, 22.94], [7.34, 3.643, 21.39], [0.327, 0.286, 23.47], [5.578, 7.116, 22.241], [3.837, 6.769, 24.184], [2.553, 8.437, 15.674], [0.333, 9.206, 24.772], [10.531, 8.022, 10.516], [3.799, 0.487, 19.255], [7.327, 9.209, 24.772], [5.501, 6.968, 18.408], [2.097, 4.594, 22.942], [0.338, 6.765, 24.19], [7.408, 1.122, 21.647], [7.353, 5.58, 22.443], [0.31, 3.788, 21.274], [9.428, 9.804, 19.682], [5.166, 3.48, 16.138], [5.586, 9.689, 22.911], [10.451, 1.623, 15.645], [4.694, 9.691, 17.856], [7.188, 2.667, 16.649], [8.918, 7.878, 20.272], [5.583, 2.575, 21.81], [2.084, 8.02, 24.052], [0.443, 1.025, 17.531], [9.094, 1.945, 19.814], [0.331, 1.209, 21.661], [9.09, 7.113, 22.245], [9.081, 9.684, 22.926], [2.268, 7.85, 20.215], [9.412, 4.498, 18.725], [7.104, 0.818, 17.668], [8.801, 7.177, 18.406], [8.651, 8.906, 13.887], [7.191, 2.043, 13.222], [9.531, 5.05, 14.129], [6.989, 3.823, 18.174], [6.398, 1.292, 15.23], [9.959, 7.534, 14.763], [5.545, 7.981, 15.98], [4.39, 4.252, 18.648], [0.856, 1.722, 12.363], [9.546, 2.078, 13.665], [1.779, 9.772, 19.514], [3.537, 2.151, 15.385], [7.436, 5.899, 16.014], [7.88, 10.306, 12.022], [1.72, 0.332, 14.616], [4.033, 9.027, 20.366], [0.189, 8.719, 17.006]]}, "run_times": ["melt and quench of 2 cells with the learned potential PET-MAD, 64 runs (164 atoms): 2,146 to 8,077 s each on 4 vCPUs (AMD EPYC, Intel Xeon).", "r²SCAN relaxation, 128 runs (164 atoms): 296 to 2,464 s each on 16 vCPUs (AMD EPYC, Intel Xeon).", "HSE06 single point, 4 runs (164 atoms): 992 to 1,272 s each on 16 vCPUs (Intel Xeon)."]}